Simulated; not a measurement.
{"formula": "GeSiSe3", "space_group": "P-31m", "property": "Bader charges", "method": {"name": "r²SCAN+rVV10, with Bader's analysis of the density", "program": "our DFT code", "known_error": "In our tests on over 100 crystals, our DFT code's and VASP's mean charges of an element differed by 0.01 e in the median, and by about 0.3 e at most, in perchlorates, where our DFT code's match a calculation with all the electrons."}, "notes": ["A Bader charge is not an oxidation state: in a salt it's usually smaller, and in an alloy it also counts how the atoms share the space.", "Our own script averages the atoms' charges, and gives any maximum of the density on a bond between two like atoms of a non-metal or metalloid to those atoms.", "Electrons between the atoms, as in an electride, count as an atom's unless the density has a maximum there."], "structure": {"cell": {"a": 6.365, "c": 6.653}, "sites": [["Ge", "2c", "1/3", "2/3", 0], ["Si", "2e", 0, 0, 0.1716], ["Se", "6k", 0.3441, 0, 0.2636]], "relaxed_in": "r²SCAN+rVV10", "starting_structure": "a calculated one from the Alexandria database"}, "values": {"mean_charges_e": {"Ge": 0.81, "Si": 1.66, "Se": -0.82}, "mean_basin_volumes_Å3": {"Ge": 16.2, "Si": 10.4, "Se": 30.0}}, "ground_state": {"method": "r²SCAN+rVV10", "program": "our DFT code", "energy_above_hull_meV_per_atom": 86, "magnetic_order": "none"}, "run_times": {"this_property": ["Our DFT code, r²SCAN+rVV10 single point with Bader charges (10 atoms, 8×8×8 k-mesh): 14 s on 16 vCPUs (AMD EPYC)."]}}